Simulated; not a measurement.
{"formula": "NaCuPuCl6", "space_group": "P-31c", "property": "orbital make-up of the electronic states", "method": {"name": "r²SCAN+U+rVV10 (U = 3 eV on Cu), with Löwdin's projections of the states", "program": "our DFT code", "known_error": "In our tests on eleven compounds of Cr to Ni, VASP's U, which acts on other orbitals than our DFT code's, gave the d states 1 to 9 points more of the valence edge, in one made the lowest empty state another band's, and moved the d states' centre up by up to 0.4 eV and the anion's p down by up to 0.6 in the five where those were compared, while another choice of orbitals often changes a share by 10 to 60% of itself."}, "notes": ["Our DFT code projects the states on free atoms' orbitals, made orthogonal by Löwdin's method, and our own script averages over energy, so counts and shares are approximate.", "A shell's centre is the mean energy of the middle 80% of its filled states, over all its element's atoms, and its marks are the means around their 10% and 90% points. Its count includes its share of the bonds, so a formally empty shell has one too.", "Energies are from the valence-band top, and states are counted down to −12 eV, or −17 for Pu 6d and Cl 3p. A shell may have gaps between its marks, so its centre is a mean and needn't be a level. Weight in a distant band can pull a mark far out, and the centre too.", "The U lowers the filled states of the shell that it acts on and raises the empty ones, so these figures depend on its size.", "In reality the 5f states of Pu are much changed by spin–orbit coupling and by correlation, which are left out, so their figures are only a rough guide.", "The shares of the highest filled and the lowest empty state are means over any states that are degenerate with them. Those within 0.3 eV can differ, since a flatter band nearby can outweigh that state.", "The rest of the states lies in shells that aren't named, such as most elements' outer s, or in no orbital, as between the atoms. Most metals' empty p shells aren't projected on, so their neighbours' counts and shares take in part of that weight.", "The d shell of Pu is wide enough to take in part of the neighbours' states, so its weight in the filled states can be too high.", "The remaining notes are on the crystal's structure and ground state.", "A partly filled 5f shell has several states in r²SCAN, and a calculation can end in one that is up to 0.1 eV per atom above the lowest, with another gap and another ranking of the magnetic orders.", "r²SCAN puts the filled 5f levels of plutonium too high and the empty ones too low, so the real gap may be much wider than r²SCAN's, as it was by 1.5 to 2 eV in our tests of three dioxides.", "r²SCAN+U+rVV10 can choose the wrong magnetic order, or give one to a crystal that really has none."], "caution": "The crystal's structure or ground state is in some doubt; see the notes after the results.", "structure": {"cell": {"a": 6.469, "c": 12.257}, "sites": [["Na", "2b", 0, 0, 0], ["Cu", "2c", "1/3", "2/3", 0.25], ["Pu", "2d", "2/3", "1/3", 0.25], ["Cl", "12i", 0.011, 0.3548, 0.1299]], "relaxed_in": "r²SCAN+U+rVV10 (U = 3 eV on Cu)", "starting_structure": "a calculated one from the Alexandria database"}, "values": {"filled_shells": {"Cu 3d": {"electrons_per_atom": 9.8, "centre_eV": -1.25, "lower_mark_eV": -3.3, "upper_mark_eV": -0.2}, "Pu 6d": {"electrons_per_atom": 2.2, "centre_eV": null, "lower_mark_eV": null, "upper_mark_eV": -2.6}, "Pu 5f": {"electrons_per_atom": 4.9, "centre_eV": -1.94, "lower_mark_eV": -3.2, "upper_mark_eV": -1.0}, "Cl 3p": {"electrons_per_atom": 5.4, "centre_eV": -3.02, "lower_mark_eV": -4.2, "upper_mark_eV": -1.5}}, "shares_within_0.3_eV_of_the_valence_band_top_percent": {"Cu 3d": 61, "Cl 3p": 31, "Pu 5f": 5, "Pu 6d": 1, "the rest": 2}, "shares_within_0.3_eV_of_the_conduction_band_bottom_percent": {"Pu 5f": 84, "Cl 3p": 11, "Cu 3d": 4, "the rest": 1}, "shares_of_the_highest_filled_state_percent": {"Cu 3d": 62, "Cl 3p": 34, "Pu 5f": 2, "the rest": 1}, "shares_of_the_lowest_empty_state_percent": {"Pu 5f": 90, "Cl 3p": 7, "Cu 3d": 2, "the rest": 1}, "other_spins_edge_below_the_valence_band_top_eV": 0.23, "other_spins_edge_above_the_conduction_band_bottom_eV": 1.23, "top_and_bottom_have_opposite_spins": false}, "ground_state": {"method": "r²SCAN+U+rVV10", "program": "our DFT code", "energy_above_hull_meV_per_atom": 43, "magnetic_order": "ferromagnetic", "kind_of_order_is_decided_in_this_method": false}, "notes_on_the_results": {"notes": ["Part of Pu 6d lies far down, among the s bands, which pull its lower mark down to −15.2 eV, and can pull its centre too, which comes out at −6.41 eV, so neither is given as a value.", "The remaining notes are on the crystal's structure and ground state.", "The ground state's moments on plutonium are the spins alone, without the orbital moments that spin–orbit coupling brings. The real moments on plutonium, and their order, may be quite different, or they may vanish.", "The magnetic order is undecided, since the lowest states are too close to rank with confidence.", "A distortion to a lower symmetry strains the crystal by up to 1.2% and shifts atoms by up to 0.03 Å, which is averaged out in the structure that is given."]}, "run_times": {"this_property": ["Our DFT code, r²SCAN+U+rVV10 single point with density of states (36 atoms, 45 k-points, 270-point k-mesh for the density of states, spin-polarised): 20 min on 16 vCPUs (Intel Xeon)."]}}